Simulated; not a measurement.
{"material": "amorphous SiO₂/largely crystalline HfO₂ with an oxide layer of 50% La and 50% Zr", "family": "dipole layers between amorphous silica and largely crystalline hafnia", "design": {"dopant": "Zr", "codopant": "La", "share": 50}, "added_cations_1e14_per_cm2": {"La": 3.63, "Zr": 3.63}, "method": "Learned potentials made this structure. NEP89 quenched the two films, and PET-MAD relaxed them, and then, with every mass set to 25 u, melted the middle of the stack at 5000 K, held it at 3200 K for 4.5 ps, cooled it to 1400 K in 9 ps and then to 100 K, and relaxed it. r²SCAN in our DFT code at 500 eV (PAW, Γ point, dipole correction) then relaxed it for up to 12 steps, towards 0.12 eV/Å. Atoms tagged 0 stayed where the potentials put them, and those tagged 2 moved as one body. The undoped stacks' and crystalline oxides' values were calculated beforehand in our DFT code, with the same PAW files. A threshold shift is the vacuum step of a blank, which is the same stack with a layer of HfO₂, less this stack's.", "check_against_measurements": {"summary": "This method missed its check against measured shifts twice. At first, against the stack with no layer, only three of La, Al, Y, Mg and Sc had the right sign, where four were asked. The blank was brought in after that, and Ti, Ta, Sr and three lanthanides were tried, the last with Y standing in for them in the melt. Differences between layers were then 0.32 V off (root mean square), where 0.25 was allowed and predicting no change gives 0.44. Against the blank, ten of the 11 shifts were too negative, and two of the three measured as positive weren't reproduced. The most negative shift was about twice the largest reported for it, and for the four new elements with negative measured shifts, differences were no better than predicting none. So the check supports a large change's direction, and not its size. Most measured doses are unknown, and two values are inferred from abstracts. The other elements, and the gap, thickness and energy, are unchecked.", "properties": {"threshold shift": {"bar": "missed, with differences between layers 0.32 V off, where 0.25 was allowed and predicting no change gives 0.44, and two of three measured positive shifts not reproduced", "least_change_taken_as_resolved": "0.75 V"}}}, "limits": "There is no silicon channel, gate metal or fixed charge, and the layer was put at the interface by hand. The potentials have no explicit long-range electrostatics. PET-MAD's energies favour large dipoles more than r²SCAN's do, so it probably exaggerates differences between layers. The slab's free faces can set its gap. The melt's height is fixed by an assumed volume for each oxide, which the added thickness mostly repeats.", "zero_of_the_shifts": "The blank only adds HfO₂ to HfO₂, which should shift nothing, yet its vacuum step lies 0.26 ± 0.05 V from that of the stack with no layer, for an unknown cause. So the zero of these shifts is unsure by about that much, and those from the blank were mostly more negative than the measured ones.", "cells": 128, "threshold_shift_V": {"mean": -0.437, "standard_error": 0.067}, "added_thickness_angstrom": {"mean": 2.801, "standard_error": 0.026}, "slab_gap_r2SCAN_plus_HSE06_opening_eV": {"mean": 5.05, "standard_error": 0.045}, "energy_per_cation_from_crystalline_oxide_eV": {"mean": -0.089, "standard_error": 0.032}, "single_cells_shifts_V": [0.44, -1.07, -1.41, -2.01, -0.58, -0.86, -0.01, -0.16, -0.64, -1.32, -1.31, 0.18, 0.15, -0.89, -0.19, -0.84, -1.22, 0.19, 0.99, 1.24, -1.03, -0.98, 0.78, -1.13, -0.66, 0.61, -0.23, -0.72, -1.94, 0.69, -0.68, -1.5, -0.36, 0.15, 0.28, -0.59, -0.58, -0.14, -0.74, 0.74, -0.32, 0.13, -0.76, -0.22, -0.12, 0.54, 0.68, -0.11, 0.57, 0.17, 0.55, -0.66, -0.75, -0.33, -0.01, -0.4, -0.99, -0.24, 0.25, -1.12, 0.06, 1.28, -1.8, -1.29, -1.33, -0.33, -0.38, -1.63, -0.64, -1.02, -2.68, 1.32, 0.2, -0.63, 0.03, -0.05, -0.72, -0.63, -0.42, -1.72, -1.92, -0.41, -1.22, -0.77, -0.89, -2.01, -1.56, -0.29, -1.54, -0.05, 0.5, -0.7, 0.08, 0.58, -0.37, 0.17, -0.7, -1.12, -0.48, -0.81, -0.24, -0.58, -0.29, 0.0, -0.51, -0.49, -0.03, -0.93, 0.12, -0.14, -0.78, -1.78, -1.29, -1.01, 0.45, -1.28, -0.38, -0.74, -0.06, -0.2, -0.39, 0.3, 0.44, -0.91, 0.22, -0.01, 0.27, 0.62], "report": "Means over 128 cells, each ± its standard error. Of its oxygens, 41% also bind Si and 55% Hf. Its depths have a standard deviation of 1.9 Å.\nZr: effective coordination number 5.2, with Zr–O bonds of 2.07 Å. Of its oxygens, 34% also bind Si and 57% Hf. Its depths have a standard deviation of 1.9 Å.\nAgainst the stack with no layer, Si–O–Si bridges change by −2.1 ± 0.2 a cell, and oxygens on just one Si by +4.4 ± 0.4. Against the blank, whose HfO₂ itself opens about two bridges, they change by −0.1 ± 0.2 and +0.3 ± 0.4.\nThickness added to the stack with no layer: +2.80 ± 0.03 Å. The melt was held 2.84 Å taller, by an assumed 39.1 Å³ for each added cation with its oxygen, so this thickness mostly repeats an input.\nGap of the whole slab: 5.05 ± 0.05 eV, against 5.09 in the blank. It is r²SCAN's mean of 3.99 eV, plus the 1.06 eV that HSE06 adds in 4 of the cells.\nIn r²SCAN the highest filled state lies 94% on O, with 28% in the two unmelted outer layers. In r²SCAN the lowest empty state lies 41% on O, 33% on Hf, 12% on Zr, 9% on La, with 46% in the two unmelted outer layers. A state's shares are as our DFT code divides it among the atoms, and another division would give other shares.\nEnergy to take in a cation from La₂O₃ (space group 164, relaxed in r²SCAN in VASP) and ZrO₂ (space group 14, relaxed in r²SCAN in VASP): −0.09 ± 0.03 eV. It includes what the fast quench leaves in the glass.\nr²SCAN's root mean square force on the melted atoms was 0.18 eV/Å before it relaxed them. The largest force left in a cell has a median of 0.10 eV/Å, and is at most 1.33.", "run_times": ["melt and quench of 2 cells with the learned potential PET-MAD, 64 runs (166 atoms): 2,901 to 5,282 s each on 4 vCPUs (AMD EPYC, Intel Xeon).", "r²SCAN relaxation in our DFT code, 128 runs (166 atoms): 140 to 1,942 s each on 16 vCPUs (AMD EPYC, Intel Xeon).", "HSE06 single point in our DFT code, 4 runs (166 atoms): 425 to 568 s each on 16 vCPUs (AMD EPYC)."]}